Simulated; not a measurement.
{"formula": "Pt2Te3", "space_group": "R-3m", "property": "Seebeck coefficient against doping and temperature", "of": {"carriers": "holes"}, "method": {"name": "Boltzmann equation at a constant relaxation time, on r²SCAN's bands with spin–orbit coupling and without rVV10", "program": "The DFT code and BoltzTraP2 26.3.1", "known_error": "In our tests on six undoped semimetals at 300 K, it had the wrong sign in four, and missed the measured coefficients by 9 to 177 μV/K. In later tests with the DFT code on ScAs and WSi₂, whose bands overlap by over 1 eV, it had the right signs, and missed their small coefficients by up to 7 μV/K. Our only test on a doped crystal whose bands overlap by over 0.1 eV in r²SCAN was Cu₃SbSe₄, which is really a semiconductor, and there it missed measured coefficients by up to 340 μV/K."}, "notes": ["Each mass is that of one parabolic band with as many holes and the same conductivity or Seebeck coefficient. Those are of the holes alone, and count the undoped crystal's own among them.", "The values without an axis are for grains of all orientations side by side.", "While one sign of carrier conducts, the coefficient depends on how the relaxation time changes with energy, and not on its length. The second set of values has scattering in proportion to the density of states, which in doped crystals missed measurements by more, nearly always falling short, and sometimes had the wrong sign. Among undoped semimetals it had the measured sign in CoSi, NbP, NbAs, TaAs and ScAs, but on r²SCAN's bands not in Fe₂VAl.", "Doping only moves the Fermi level in the static crystal's bands, which is crude at 10²¹ per cm³. Phonon drag and polarons are left out, and whether the crystal can be so doped or so heated isn't calculated."], "caution": "Some of these results are doubtful; see the notes after them.", "values": {"seebeck_coefficient_microvolt_per_K": null}, "structure": {"cell": {"a": 4.012, "c": 51.652}, "sites": [["Pt", "6c", 0, 0, 0.0513], ["Pt", "6c", 0, 0, 0.1526], ["Te", "6c", 0, 0, 0.2551], ["Te", "6c", 0, 0, 0.3584], ["Te", "6c", 0, 0, 0.4625]], "relaxed_in": "r²SCAN+rVV10", "starting_structure": "a measured one from the Crystallography Open Database"}, "ground_state": {"method": "r²SCAN+rVV10", "program": "dft", "energy_above_hull_meV_per_atom": 0, "magnetic_order": "none"}, "notes_on_the_results": {"notes": ["The interpolation misses further points by about 15 meV, which is more than our check allows. So the figures are only a guide, and aren't counted as this crystal's values.", "The undoped crystal's own electrons and holes change the coefficient by 10 μV/K or more up to 10²⁰ per cm³ at 300 K, up to 10²¹ at 600 K and up to 10²¹ at 900 K, and the second set's often at heavier doping and lower temperature too. Those values hang on the overlap, and on giving electrons and holes the same relaxation time. r²SCAN can close a real gap.", "The bands have an overlap of 2.37 eV, against an overlap of 2.27 eV without spin–orbit coupling. A narrow gap or an overlap can change much with the method, and these results with it.", "Within 0.3 eV of their top, the valence bands have maxima at Γ (one valley) and at the zone-boundary point k = (0, 0, 1.5) (one valley, 0.20 eV lower). Here k is in the reciprocal axes of the conventional cell. Valleys with a barrier of under 15 meV between them count as one.", "BoltzTraP2 interpolated the bands from 695 k-points that symmetry leaves distinct, and misses further points in and around the overlap by about 15 meV.", "If the real crystal has a gap, even HSE06 may leave it too narrow or closed, since the structure was relaxed without one, which can move the bonds that set it.", "The undoped values hang on the overlap, and the coefficient above all on the assumption that electrons and holes have the same relaxation time.", "The highest power factor is sought among the dopings of 10¹⁷ to 10²¹ per cm³ that give the coefficient the carriers' own sign, and leave the Fermi level within 0.5 eV of the overlap. At 300, 600 and 900 K it is still rising at one of those limits. At 300, 600 and 900 K its coefficient is under 100 μV/K in size, so the carriers' own conduction of heat would leave a poor thermoelectric."]}, "run_times": {"this_property": ["r²SCAN single point, 2 runs (10 atoms): 3 s (49 k-points) and 20 s (400 k-points) on 4 vCPUs (AMD EPYC).", "r²SCAN single point with band energies (10 atoms, 200 k-points, bands at 111 k-points): 6 s on 16 vCPUs (AMD EPYC).", "r²SCAN+SOC single point with band energies, 6 runs (10 atoms, 200 k-points): from 67 s (bands at 24 k-points) to 4.0 min (bands at 133 k-points) on 16 vCPUs, summing to 18 min.", "BoltzTraP2, band interpolation and Boltzmann transport (10 atoms, 18 bands, 695 irreducible k-points): 25 s on 4 vCPUs (Intel Xeon).", "BoltzTraP2, band interpolation and search for valleys (10 atoms, 18 bands, 695 irreducible k-points): 18 s on 4 vCPUs (Intel Xeon).", "Together these used 4.9 vCPU-hours."]}}